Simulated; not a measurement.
{"formula": "C3H10I3NO3Pb", "space_group": "C2", "property": "band gap under pressure", "method": {"name": "r²SCAN+rVV10, from cells of slightly less and more volume with the shape and atoms relaxed, at 0 K", "program": "dft", "known_error": "In our tests of r²SCAN on nine mostly stiff crystals without moments, the gap's dE/d ln V was on average 1.0 eV from the measured one and its dE/dP 7 meV per GPa, though a soft crystal's error per GPa can be many times that."}, "notes": ["Its molecules, chains or layers are only weakly bound to one another, so the modulus, and any slope per GPa, is rough.", "The slopes leave out spin–orbit coupling, which can change them.", "The remaining notes are on the crystal's structure and ground state.", "The gap in r²SCAN+rVV10 is typically 20 to 30% too narrow, by our tests.", "With spin–orbit coupling a gap in r²SCAN+rVV10 is usually too narrow, so it needn't be nearer the real one than the gap without."], "caution": "Some of these results are doubtful; see the notes after them.", "structure": {"cell": {"a": 22.122, "b": 6.464, "c": 8.934, "beta": 93.22}, "sites": [["N", "4c", 0.1609, -0.0053, 0.0707], ["H", "4c", 0.1063, 0.9527, 0.7261], ["H", "4c", 0.1235, 0.905, 0.086], ["H", "4c", 0.14, 0.1467, 0.6778], ["H", "4c", 0.147, 0.1217, 0.0086], ["H", "4c", 0.1551, 0.134, 0.2813], ["H", "4c", 0.1781, 0.7607, 0.3227], ["H", "4c", 0.1909, 0.9101, 0.0088], ["H", "4c", 0.2017, 0.8848, 0.7072], ["H", "4c", 0.2361, 0.9154, 0.4092], ["H", "4c", 0.2519, 0.2904, 0.7636], ["Pb", "4c", 0.0048, 0.4667, 0.2578], ["C", "4c", 0.1896, 0.0576, 0.2178], ["C", "4c", 0.2147, 0.8686, 0.3018], ["C", "4c", 0.239, 0.212, 0.1889], ["O", "4c", 0.1454, 0.0215, 0.7381], ["O", "4c", 0.2382, 0.7957, 0.6874], ["O", "4c", 0.245, 0.7459, 0.9374], ["I", "4c", 0.0146, 0.9663, 0.2548], ["I", "4c", 0.1014, 0.4905, 1.0033], ["I", "4c", 0.1079, 0.4728, 0.5259]], "relaxed_in": "r²SCAN+rVV10", "starting_structure": "a measured one from the Crystallography Open Database"}, "values": {"gap_slope_with_pressure_meV_per_GPa": -49.9, "gap_slope_with_log_volume_eV": 0.72, "least_direct_gap_slope_with_log_volume_eV": 1.12, "hydrostatic_bulk_modulus_GPa": 14.4}, "ground_state": {"method": "r²SCAN+rVV10", "program": "dft", "energy_above_hull_meV_per_atom": 78, "band_gap_eV": 2.5, "band_gap_with_spin_orbit_eV": 1.95, "magnetic_order": "none"}, "notes_on_the_results": {"notes": ["With 2% less and more volume (steps of 0.02 in ln V), and the shape and atoms relaxed, the pressure changes by +0.30 and −0.27 GPa, which is a bulk modulus of 14.4 GPa. Each 1% of volume changes a by 0.39%, b by 0.13% and c by 0.47%, and the angles too.", "The r²SCAN+rVV10 gap changes by −17 meV when squeezed and by +12 meV when stretched, so dE/d ln V is 0.72 eV and dE/dP is −49.9 meV per GPa.", "The least direct gap changes by −25 meV when squeezed and by +20 meV when stretched, so its dE/d ln V is 1.12 eV and its dE/dP is −78.0 meV per GPa.", "A slope of under 1 eV in the volume is within the method's error, so even its sign is unsure."]}, "run_times": {"this_property": ["r²SCAN+rVV10 relaxation in a fixed cell, 9 runs (42 atoms, 72 k-points): from 96 s (4 steps) to 3.9 min (9 steps) on 16 vCPUs (Intel Xeon), summing to 20 min.", "r²SCAN+rVV10 single point with band energies, 3 runs (42 atoms, bands at 29 k-points): from 26 s to 31 s (both of those: 16 k-points) on 16 vCPUs (Intel Xeon), summing to 87 s.", "Together these used 5.7 vCPU-hours."]}}